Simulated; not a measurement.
{"step": "H in the O vacancy → the vacancy + H on a nearby anion, in a cell of charge +1", "site": "a vacancy of O", "place": "1.2 Å into the amorphous Al₂O₃ from interface 2, amorphous Al₂O₃ over amorphous SiO₂", "stack": "amorphous Al₂O₃ on amorphous SiO₂", "series": ["the reactions of one O vacancy (at O114, a vacancy of O) in a stack of amorphous Al₂O₃ on amorphous SiO₂, by the reagent"], "model": "The clean cell has 235 atoms and is 11.0 × 11.0 Å in the plane. It repeats 11 Å of amorphous Al₂O₃ and 13 Å of amorphous SiO₂, with no vacuum. The periodic stack has 11 Å of amorphous Al₂O₃ and 13 Å of amorphous SiO₂, with two abrupt interfaces and no hydrogen. Both glasses were melted and quenched together, with walls to keep their cations from mixing, on the learned potential NEP89, and then annealed on the learned potential PET-MAD, while a restraint kept the layers from polarising along the normal. This one was chosen from 8 that r²SCAN relaxed, by their energies, gaps, built-in fields and odd coordinations. r²SCAN aged it by keeping whichever of 140 local disturbances lowered it, and relaxed its atoms and its period at a fixed area. It is one model of many possible local structures.", "method": "Plane-wave PAW DFT in our DFT code, with waves that fade out about a cutoff of 510 eV and end at 561, the one k-point (¼, ¼, ¼) and 0.01 eV of Gaussian smearing. A model of springs sketched routes for this step, with its possible partners and the sides from which they meet. A learned potential followed those, and proposed 4 routes. The meta-GGA r²SCAN took a single point at each one's top, and relaxed the ends of the lowest 3, with all atoms free in a fixed lattice. It ran a climbing-image nudged elastic band of five inner images on 1 of them. The screened hybrid HSE06 then relaxed that route's ends and band again. The values in the double range-separated hybrid HISS are single points on HSE06's structures. A charge's periodic images are removed by this study's own solution of Komsa and Pasquarello's model for layered dielectrics. A band edge is the bulk's in the same functional, lined up by the potential in its layer. Every functional's start, top and end were solved with a search for lower electronic states. This is one step at one site of one model, and another mechanism can be lower. The energies have no vibrations, tunnelling or temperature.", "known_errors": "Against 10 measured activation energies of H₂'s reaction with dangling bonds and of the H's loss, with zero-point terms, HSE06 was 0.35 eV off on average (16% of their size). That missed our marks, but beat predicting no change between like cases. The others' mean misses were: HISS 0.36 eV (17%), r²SCAN 0.39 eV (18%). At the Si and Ge of a channel, its barriers counted from H₂ in the gas were on average 0.33 eV too low (21%), and its energies to free an H atom 0.48 eV too high (18%). Some of the measured barriers count from H₂ dissolved in the oxide, which could move that first error by 0.1 eV (6%) either way. Those are all in Si, SiGe, SiC or SiO₂, and no other material's, passivant's or step's energy was checked. In 162 cases drawn at random, a wider search from another seed found a top over 0.1 eV lower in r²SCAN for 11, by up to 1.05 eV (65% of its barrier). In 124 cases, VASP's r²SCAN barrier on the same structures differed by 0.01 eV on average (0.9%).", "notes": ["In HSE06 and r²SCAN an atom over 5 Å away moves by over 0.4 Å between the ends, so the energies may include a change in the stack itself.", "In HSE06 the path passes a well of at least 0.45 eV, so it is more than one step, and only one of its tops was climbed.", "In r²SCAN the path passes a well of at least 0.27 eV, so it is more than one step, and only one of its tops was climbed."], "conventions": "The reaction energy is the end's less the start's. Each is this route's own local minimum, with the reactants or the products side by side, and their lowest form can lie well under it. Atoms keep their numbers in the clean stack, but for added ones and the site's own H, which follow those, and z runs across the layers. Each near atom is given in one periodic image, so a bond may cross the cell's edge. An IAO charge is an atom's charge in our DFT code's intrinsic atomic orbitals. This thin cell's gap is wider than the bulk's, so it can hold a carrier on atoms that it would leave in a thick layer.", "bonds_in_HSE06": {"broken": ["Al5–O89", "Al33–O113", "Al51–O73", "Si135–H236"], "formed": ["Al3–O74", "Al30–O175", "Al51–Si135", "O89–H236"]}, "barrier_eV": {"HSE06": 2.6, "HISS": 2.85, "r²SCAN": 2.63}, "reverse_barrier_eV": {"HSE06": 1.34, "HISS": 1.48, "r²SCAN": 1.19}, "reaction_energy_eV": {"HSE06": 1.26, "HISS": 1.38, "r²SCAN": 1.43}, "agreement_of_the_functionals": {"spread_of_the_barrier": "0.25 eV, or 10% of HSE06's barrier", "all_give_the_reaction_energy_one_sign": true}, "paths": {"HSE06": {"distance_along_it_angstrom": [0.0, 2.09, 3.96, 5.97, 7.75, 9.62, 11.6], "uncorrected_energy_eV": [0.0, 0.17, 2.51, 1.58, 1.19, 1.64, 1.18], "lengths_angstrom": {"Al3–O74": [3.12, 3.06, 2.94, 2.69, 2.13, 2.7, 2.11], "Al5–O89": [2.07, 2.73, 3.0, 3.32, 3.35, 2.1, 3.39], "Al30–O175": [2.74, 2.08, 2.07, 2.06, 2.04, 2.1, 2.04], "Al33–O113": [2.08, 2.93, 3.02, 3.02, 2.98, 2.99, 2.97], "Al51–O73": [1.85, 2.15, 3.48, 3.8, 3.62, 4.23, 3.6], "Al51–Si135": [4.06, 4.07, 3.24, 2.66, 2.63, 2.69, 2.63], "Al51–H236": [2.91, 2.91, 1.86, 2.35, 2.39, 2.65, 2.37], "O89–H236": [2.56, 2.56, 1.16, 0.96, 0.97, 0.96, 0.97], "Si135–H236": [1.46, 1.46, 1.83, 3.41, 3.95, 3.49, 3.95]}}, "r²SCAN": {"distance_along_it_angstrom": [0.0, 2.04, 3.93, 6.31, 8.05, 10.05, 12.19], "uncorrected_energy_eV": [0.0, 0.23, 2.55, 1.52, 1.77, 1.79, 1.37], "lengths_angstrom": {"Al3–O74": [3.13, 3.1, 2.96, 2.84, 2.08, 2.72, 2.13], "Al5–O89": [2.05, 2.65, 2.98, 3.13, 3.39, 2.06, 3.36], "Al30–O175": [2.65, 2.08, 2.07, 2.05, 2.07, 2.1, 2.04], "Al33–O113": [2.09, 2.93, 3.02, 3.01, 3.01, 2.98, 2.97], "Al51–O73": [1.86, 2.3, 3.55, 3.76, 3.82, 4.29, 3.61], "Al51–Si135": [4.07, 4.02, 3.21, 2.67, 2.64, 2.72, 2.64], "Al51–H236": [2.92, 2.86, 1.85, 2.42, 2.33, 2.62, 2.37], "O89–H236": [2.57, 2.58, 1.16, 0.96, 0.96, 0.97, 0.98], "Si135–H236": [1.46, 1.46, 1.85, 3.86, 3.06, 3.44, 3.97]}}}, "hydrogen's_vibrations_in_r²SCAN": {"moving_atoms_with_all_others_held": ["H236"], "harmonic_modes_per_cm": {"start": [845, 926, 2269], "top": ["769i", 1106, 1679], "end": [639, 1036, 3437]}, "zero_point_energy_to_add_eV": {"barrier": {"H": -0.078, "D": -0.055}, "reverse_barrier": {"H": -0.144, "D": -0.102}, "reaction_energy": {"H": 0.067, "D": 0.047}}}, "rates": {"about": "Estimates as (kT/h) exp(−barrier/kT), with any zero-point term above, and with no entropy or tunnelling. They are for atoms that already lie as at that end, so the supply of a reactant isn't in them. A barrier under 0.15 eV has none, nor has a path with no top between its ends, or an end that is held or that lies over a dip. The isotope ratio is from the harmonic partition functions of the modes above. An error of 0.1 eV is a factor of 18 at 125 °C, and of 6 at 400 °C.", "forward at 125 °C": {"log10_per_second": {"HSE06": -19.0, "HISS": -22.2, "r²SCAN": -19.4}, "spread_in_decades": 3.2, "rate_over_that_with_D_for_every_moving_H": 2.1}, "forward at 400 °C": {"log10_per_second": {"HSE06": -5.7, "HISS": -7.6, "r²SCAN": -6.0}, "spread_in_decades": 1.9, "rate_over_that_with_D_for_every_moving_H": 1.7}, "reverse at 125 °C": {"log10_per_second": {"HSE06": -2.2, "HISS": -4.0, "r²SCAN": -0.3}, "spread_in_decades": 3.7, "rate_over_that_with_D_for_every_moving_H": 3.8}, "reverse at 400 °C": {"log10_per_second": {"HSE06": 4.2, "HISS": 3.1, "r²SCAN": 5.3}, "spread_in_decades": 2.2, "rate_over_that_with_D_for_every_moving_H": 2.4}}, "electrons_in_HSE06": {"gap of amorphous Al₂O₃, eV": 5.44, "start": {"iao_charges": {"H236": -0.18, "Si135": 1.58, "Al12": 1.4, "Al51": 1.37, "O89": -0.89}}, "top": {"iao_charges": {"H236": 0.19, "Si135": 1.26, "Al12": 1.39, "Al51": 1.3, "O89": -0.85}, "localised orbitals over the valence edge of amorphous Al₂O₃": [{"eV": 0.64, "spin": "both", "filling": 1.0, "largest_shares": {"Si135": 0.24, "H236": 0.23, "O89": 0.17, "O229": 0.06}}, {"eV": 5.26, "spin": "both", "filling": 0.0, "largest_shares": {"Al51": 0.2, "H236": 0.07, "Si135": 0.06, "O234": 0.05}}]}, "end": {"iao_charges": {"H236": 0.39, "Si135": 1.3, "Al12": 1.38, "Al51": 1.03, "O89": -0.78}, "localised orbitals over the valence edge of amorphous Al₂O₃": [{"eV": -0.14, "spin": "both", "filling": 1.0, "largest_shares": {"Si135": 0.32, "Al51": 0.21, "O229": 0.07, "O68": 0.07}}, {"eV": 6.21, "spin": "both", "filling": 0.0, "largest_shares": {"Al51": 0.12, "Si135": 0.09, "O82": 0.04, "O197": 0.03}}]}}, "ends_in_HSE06": {"start": [{"atom": "H236", "bonds_angstrom": {"Si135": 1.463}}, {"atom": "Si135", "bonds_angstrom": {"H236": 1.463, "O229": 1.594, "O68": 1.623, "O181": 1.688}, "bond_angles_degrees": [106.1, 107.3, 108.5, 109.0, 111.8, 113.8]}, {"atom": "Al12", "bonds_angstrom": {"O202": 1.698, "O234": 1.769, "O120": 1.792, "O102": 1.867}, "bond_angles_degrees": [83.8, 102.8, 110.3, 110.8, 118.9, 124.7]}, {"atom": "Al51", "bonds_angstrom": {"O89": 1.783, "O82": 1.79, "O172": 1.844, "O73": 1.854}, "bond_angles_degrees": [89.8, 101.6, 103.0, 110.2, 116.1, 135.2]}, {"atom": "O89", "bonds_angstrom": {"Al51": 1.783, "Al43": 1.814, "Al5": 2.07}, "bond_angles_degrees": [113.4, 121.9, 123.5]}], "end": [{"atom": "H236", "bonds_angstrom": {"O89": 0.974}}, {"atom": "Si135", "bonds_angstrom": {"O229": 1.609, "O68": 1.659, "O181": 1.739, "Al51": 2.627}, "bond_angles_degrees": [97.9, 101.3, 102.9, 103.4, 120.3, 126.3]}, {"atom": "Al12", "bonds_angstrom": {"O202": 1.697, "O234": 1.78, "O120": 1.813, "O102": 1.886}, "bond_angles_degrees": [83.3, 96.0, 108.2, 114.3, 117.8, 132.9]}, {"atom": "Al51", "bonds_angstrom": {"O172": 1.798, "O82": 1.812, "O89": 1.874, "Si135": 2.627}, "bond_angles_degrees": [82.2, 99.7, 105.4, 105.7, 115.9, 136.6]}, {"atom": "O89", "bonds_angstrom": {"H236": 0.974, "Al43": 1.837, "Al51": 1.874}, "bond_angles_degrees": [108.2, 108.3, 123.1]}]}, "near_atoms_in_HSE06_angstrom": {"start": {"H236": [0.27, -0.94, -0.86], "O89": [-0.29, 0.89, 0.85], "Si135": [1.27, -0.3, -1.71], "Al51": [-0.6, -0.52, 1.89], "Al43": [1.45, 1.42, 0.85], "O181": [2.19, 0.68, -0.69], "O100": [-1.69, 1.04, -1.53], "O229": [0.59, 0.63, -2.82], "O82": [-2.32, -1.01, 1.78], "Al5": [-1.78, 2.06, 0.04], "O172": [0.23, -2.15, 2.17], "O68": [2.26, -1.43, -2.32], "O191": [2.34, 0.56, 2.08], "O79": [-0.77, 3.54, 0.06], "O197": [-2.65, -1.59, -1.19], "O234": [-0.39, -3.86, 0.2], "O202": [-0.7, -2.91, -2.47], "O87": [-2.81, 2.15, 1.48], "O120": [1.76, -3.3, -0.65], "Al12": [0.26, -3.86, -1.45], "O192": [-0.47, 3.1, 2.99], "O73": [-0.02, 0.05, 3.55], "Al42": [-2.17, 2.62, 3.03], "Al45": [0.23, -1.88, 3.97], "Al36": [1.92, 0.54, 3.8], "O212": [-2.54, 1.13, 3.9], "O113": [-1.57, -1.56, 4.43], "Al33": [-1.33, 0.43, 4.96], "O175": [3.8, 0.83, 4.18], "O74": [3.35, 5.01, -0.53], "Al3": [-4.88, 3.61, -0.89], "Al30": [3.75, -1.03, 6.19]}, "top, those over 0.1 Å from the start": {"H236": [0.0, 0.0, 0.0], "O89": [-0.11, 0.48, 1.05], "Si135": [1.06, -0.41, -1.43], "Al51": [-0.58, -1.26, 1.23], "Al43": [1.53, 1.3, 1.07], "O181": [2.14, 0.58, -0.51], "O100": [-1.76, 1.04, -1.37], "O229": [0.51, 0.56, -2.6], "O82": [-2.31, -1.38, 1.5], "Al5": [-2.19, 2.3, -0.11], "O172": [0.39, -2.28, 2.25], "O68": [2.03, -1.53, -2.16], "O191": [2.39, 0.59, 2.38], "O79": [-0.85, 3.46, 0.03], "O197": [-2.99, -1.38, -1.47], "O234": [-0.49, -3.68, 0.29], "O202": [-0.86, -2.84, -2.35], "O120": [1.72, -3.45, -0.57], "Al12": [0.16, -3.83, -1.39], "O73": [0.11, -0.04, 4.42], "Al42": [-2.15, 2.52, 3.01], "Al45": [0.24, -1.85, 4.1], "Al36": [1.91, 0.44, 4.1], "O212": [-2.43, 1.03, 3.93], "O113": [-1.57, -2.06, 4.13], "Al33": [-1.25, 0.75, 5.2], "O175": [3.85, 0.58, 4.47], "O74": [3.35, 4.87, -0.51], "Al3": [-5.08, 3.5, -0.91], "Al30": [3.83, -0.87, 5.95]}, "end, those over 0.1 Å from the start": {"H236": [-0.29, 0.65, 2.4], "O89": [-0.09, 0.54, 1.45], "Si135": [0.86, -0.58, -1.18], "Al51": [-0.51, -1.22, 0.96], "Al43": [1.55, 1.3, 1.12], "O181": [2.0, 0.49, -0.42], "O100": [-2.07, 1.27, -1.42], "O229": [0.2, 0.35, -2.32], "O82": [-2.26, -1.26, 1.45], "Al5": [-2.36, 2.52, -0.11], "O172": [0.33, -2.27, 2.15], "O68": [1.87, -1.58, -2.03], "O191": [2.44, 0.63, 2.42], "O79": [-0.85, 3.45, 0.04], "O197": [-2.78, -1.61, -1.33], "O87": [-2.96, 2.19, 1.48], "O120": [1.78, -3.56, -0.54], "O73": [0.1, 0.02, 4.28], "Al36": [1.94, 0.44, 4.13], "O212": [-2.43, 1.09, 3.89], "O113": [-1.59, -1.99, 4.12], "Al33": [-1.25, 0.77, 5.16], "O175": [3.87, 0.55, 4.5], "O74": [3.69, 4.71, -0.39], "Al3": [-5.51, 3.67, -0.75], "Al30": [3.86, -0.88, 5.96]}}, "run_times": ["r²SCAN relaxation in our DFT code (235 atoms): 40 s on 16 vCPUs (AMD EPYC).", "r²SCAN single point with a search for lower states in our DFT code, 4 runs (235 atoms): 67 to 178 s each on 16 vCPUs (AMD EPYC, Intel Xeon).", "sketches of the reaction's routes from a model of springs: 5 s on 2 vCPUs (AMD EPYC).", "searches for saddles and their ends with a learned potential, and not DFT (235 atoms): 100 s on one shared H100.", "r²SCAN single point in our DFT code, 4 runs (235 atoms): 30 to 113 s each on 16 vCPUs (AMD EPYC, Intel Xeon).", "r²SCAN relaxation of a reaction's end in our DFT code, 6 runs (235 atoms): 79 to 199 s each on 16 vCPUs (AMD EPYC, Intel Xeon).", "r²SCAN elastic band in our DFT code (235 atoms): 2,671 s on 16 vCPUs (Intel Xeon).", "HSE06 relaxation in our DFT code (235 atoms): 16 s on one H200.", "HSE06 single point with a search for lower states in our DFT code (235 atoms): 25 s on one H200.", "HSE06 relaxation of a reaction's end in our DFT code, 2 runs (235 atoms): 223 to 327 s each on 16 vCPUs (Intel Xeon 6975P-C).", "HSE06 elastic band in our DFT code (235 atoms): 3,102 s on 16 vCPUs (AMD EPYC).", "HSE06 single point with a search for lower states in our DFT code, 3 runs (235 atoms): 714 to 1,425 s each on 16 vCPUs (AMD EPYC, Intel Xeon).", "HISS single point with a search for lower states in our DFT code, 3 runs (235 atoms): 673 to 1,970 s each on 16 vCPUs (AMD EPYC, Intel Xeon).", "HISS single point with a search for lower states in our DFT code (235 atoms): 36 s on one H200.", "r²SCAN displacements of hydrogen in our DFT code, 3 runs (235 atoms): 128 to 157 s each on 16 vCPUs (AMD EPYC, Intel Xeon 6975P-C)."]}